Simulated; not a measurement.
{"material": "amorphous SiO₂/largely crystalline HfO₂ with an oxide layer of 50% Ba and 50% In", "family": "dipole layers between amorphous silica and largely crystalline hafnia", "design": {"dopant": "In", "codopant": "Ba", "share": 50}, "added_cations_1e14_per_cm2": {"Ba": 3.63, "In": 3.63}, "method": "Learned potentials made this structure. NEP89 quenched the two films, and PET-MAD relaxed them, and then, with every mass set to 25 u, melted the middle of the stack at 5000 K, held it at 3200 K for 4.5 ps, cooled it to 1400 K in 9 ps and then to 100 K, and relaxed it. r²SCAN at 500 eV (PAW, Γ point, dipole correction) then relaxed it for up to 12 steps, towards 0.12 eV/Å. Atoms tagged 0 stayed where the potentials put them, and those tagged 2 moved as one body. The undoped stacks' and crystalline oxides' values were calculated beforehand in the DFT code, with the same PAW files. A threshold shift is the vacuum step of a blank, which is the same stack with a layer of HfO₂, less this stack's.", "check_against_measurements": "This method missed its check: for six elements, differences between mean shifts were 0.32 V off, where 0.25 was allowed and predicting no change gives 0.44. That supports a large change's direction, and not its size. The other quantities are unchecked. No measured shift was compared for Ba. No measured shift was compared for In.", "limits": "There is no silicon channel, gate metal or fixed charge, and the layer was put at the interface by hand. The potentials have no explicit long-range electrostatics. PET-MAD's energies favour large dipoles more than r²SCAN's do, so it probably exaggerates differences between layers. The slab's free faces can set its gap. The melt's height is fixed by an assumed volume for each oxide, which the added thickness mostly repeats.", "note": "This is one small glass. Its step scatters from glass to glass by 0.6 to 1.2 V, depending on the layer, so only the mean of many is a prediction. A state's shares are as the DFT code divides it among the atoms, and another division would give other shares.", "zero_of_the_shifts": "The blank only adds HfO₂ to HfO₂, which should shift nothing, yet its vacuum step lies 0.26 ± 0.05 V from that of the stack with no layer, for an unknown cause. So the zero of these shifts is unsure by about that much, and those from the blank were mostly more negative than the measured ones.", "threshold_shift_of_all_cells_V": {"mean": -0.942, "standard_error": 0.076, "cells": 127, "mean_from_the_stack_with_no_layer": -0.672}, "r2SCAN": {"vacuum_step_hafnia_less_silica_eV": 0.612, "slab_gap_eV": 2.733, "highest_filled_state_shares": {"Si": 0.0, "O": 0.95, "Hf": 0.05, "Ba": 0.0, "In": 0.0}, "lowest_empty_state_shares": {"Si": 0.06, "O": 0.55, "Hf": 0.03, "Ba": 0.03, "In": 0.34}, "threshold_shift_V": -2.529, "largest_force_left_eV_per_angstrom": 0.062, "dopants": {"Ba": {"effective_coordination_number": 4.96, "oxygen_bond_angstrom": 2.719, "share_of_its_oxygens_on_Si": 0.4, "share_of_its_oxygens_on_Hf": 0.55}, "In": {"effective_coordination_number": 4.61, "oxygen_bond_angstrom": 2.111, "share_of_its_oxygens_on_Si": 0.24, "share_of_its_oxygens_on_Hf": 0.65}}, "Si_O_Si_bridges": 45, "oxygens_on_one_Si": 6, "O_O_bonds": 0}, "structure_from_the_learned_potentials": {"cell_angstrom": [10.5, 10.5, 29.0], "elements": "Si Si O O Si O Si O O O O O Si O O O Si O O O O Si O O Si O O O O O Si O O O O O O Si O O Si O O O Si O O O O O O Si O Si O O O Si O Si Si O Si Si Si Si Si O Si O Si O O O O Hf O Hf O O Hf O O Hf Hf Hf O Hf Hf O Hf O O O O O O O O Hf Hf O O O Hf Hf O Hf O O O O O Hf O O Hf Hf O O O Hf O O O O O Hf O O O Hf Hf O O O O Hf Hf Hf O O O O O O O O Ba O Ba In In In O O O O Ba Ba In O", "tags": "111011001010100101001111001110011000111011100111001000000111101000000110222122221111121121111222212122212212221121122211112111211122212211212121111111111111111111", "positions_angstrom": [[0.502, 8.144, 10.561], [10.45, 5.167, 10.838], [9.602, 7.881, 9.717], [8.092, 8.083, 7.571], [0.242, 3.02, 8.854], [0.266, 9.144, 11.822], [3.524, 4.917, 7.596], [3.116, 3.634, 6.652], [1.728, 8.805, 9.704], [4.098, 6.416, 5.104], [6.82, 8.832, 18.805], [0.769, 2.7, 5.675], [0.743, 10.349, 12.925], [2.774, 8.664, 6.074], [2.64, 6.227, 7.237], [7.534, 1.322, 9.592], [5.498, 5.743, 5.736], [0.39, 4.58, 9.378], [1.29, 6.825, 5.148], [4.812, 10.078, 5.668], [4.237, 8.233, 9.818], [4.565, 4.415, 10.527], [0.466, 4.031, 11.9], [3.469, 0.282, 10.523], [6.309, 0.128, 5.862], [5.06, 5.32, 7.243], [5.098, 7.884, 12.258], [4.342, 5.412, 11.788], [3.63, 4.722, 9.223], [6.863, 2.955, 7.306], [2.055, 2.389, 6.631], [5.092, 1.909, 9.005], [2.218, 10.007, 13.439], [10.346, 6.828, 7.49], [1.585, 2.335, 8.189], [8.13, 5.674, 8.584], [0.845, 1.392, 12.302], [7.075, 0.361, 10.84], [5.737, 1.109, 11.486], [6.619, 6.899, 5.68], [10.269, 2.488, 11.75], [10.224, 2.206, 10.136], [3.799, 6.312, 14.202], [3.594, 10.123, 8.103], [2.75, 7.057, 5.843], [6.205, 4.393, 10.171], [6.644, 6.896, 10.403], [6.459, 9.414, 10.391], [6.418, 1.572, 5.103], [9.166, 7.465, 5.248], [8.226, 0.035, 11.866], [3.431, 10.082, 6.497], [10.021, 4.987, 5.738], [7.791, 7.989, 5.963], [2.642, 0.963, 6.133], [6.151, 4.342, 5.129], [6.517, 0.387, 7.447], [5.581, 8.101, 10.705], [0.696, 6.595, 11.141], [3.214, 9.474, 9.531], [4.521, 1.548, 10.481], [9.66, 3.036, 7.658], [7.408, 5.492, 10.059], [9.029, 7.041, 8.41], [10.364, 6.546, 5.878], [6.956, 3.012, 5.672], [6.589, 1.735, 8.333], [8.534, 3.008, 5.276], [9.867, 3.431, 6.084], [8.784, 5.33, 10.993], [4.978, 6.355, 13.027], [7.341, 9.453, 5.41], [6.037, 7.378, 23.891], [8.43, 9.127, 21.884], [3.23, 0.377, 23.838], [5.444, 7.392, 18.661], [5.708, 2.128, 22.08], [9.846, 0.374, 22.369], [6.037, 0.378, 23.891], [3.18, 9.128, 21.881], [0.758, 3.73, 17.671], [5.49, 7.34, 16.601], [4.872, 2.093, 18.338], [3.016, 2.112, 19.475], [8.847, 2.107, 19.685], [7.181, 9.127, 23.468], [7.441, 3.573, 19.175], [5.702, 0.193, 18.723], [4.595, 7.377, 22.364], [1.773, 7.854, 16.652], [2.911, 9.2, 19.831], [9.532, 5.629, 17.911], [4.373, 0.329, 20.271], [5.708, 5.627, 22.079], [3.179, 2.128, 21.882], [0.788, 0.374, 23.894], [3.179, 5.63, 21.882], [7.572, 2.31, 15.091], [8.478, 3.878, 23.843], [8.573, 5.441, 19.683], [1.933, 5.624, 23.469], [6.037, 3.878, 23.893], [0.458, 9.126, 22.081], [9.937, 8.952, 17.966], [7.182, 5.626, 23.469], [1.932, 2.125, 23.469], [0.557, 3.907, 15.741], [7.182, 2.126, 23.469], [0.787, 3.875, 23.897], [3.228, 3.877, 23.837], [5.848, 4.034, 16.575], [6.344, 10.094, 13.959], [8.429, 2.128, 21.885], [5.633, 4.103, 18.542], [9.87, 2.28, 17.999], [3.229, 7.378, 23.84], [9.845, 7.375, 22.369], [4.596, 3.878, 22.365], [4.29, 7.379, 20.295], [1.77, 7.517, 19.632], [6.187, 0.238, 16.744], [2.828, 5.525, 19.715], [0.457, 5.625, 22.082], [8.927, 2.596, 12.557], [9.811, 0.408, 20.306], [9.52, 7.247, 20.1], [0.457, 2.126, 22.084], [6.352, 9.024, 15.72], [1.854, 3.732, 19.777], [2.256, 2.417, 17.585], [0.789, 7.375, 23.894], [1.934, 9.124, 23.468], [9.845, 3.875, 22.37], [10.071, 10.392, 14.05], [8.478, 7.378, 23.844], [8.478, 0.376, 23.842], [4.194, 5.728, 18.196], [0.408, 7.223, 18.135], [4.597, 0.379, 22.366], [3.557, 7.368, 15.946], [5.707, 9.128, 22.078], [7.369, 0.754, 19.493], [8.429, 5.629, 21.884], [4.354, 3.96, 20.17], [9.718, 3.91, 20.294], [1.984, 0.339, 19.302], [6.703, 5.926, 19.103], [4.11, 1.824, 14.567], [2.357, 3.687, 14.095], [6.442, 6.002, 13.503], [0.756, 0.239, 16.783], [8.704, 9.271, 19.638], [5.681, 2.108, 15.873], [8.209, 1.004, 13.73], [3.989, 2.964, 11.07], [1.632, 5.537, 18.038], [7.985, 8.174, 15.281], [4.232, 8.985, 15.158], [8.252, 8.052, 12.887], [8.107, 4.79, 15.478], [4.226, 10.472, 13.704], [4.193, 9.102, 18.262]]}, "structure_after_r2SCAN": {"cell_angstrom": [10.5, 10.5, 29.0], "elements": "Si Si O O Si O Si O O O O O Si O O O Si O O O O Si O O Si O O O O O Si O O O O O O Si O O Si O O O Si O O O O O O Si O Si O O O Si O Si Si O Si Si Si Si Si O Si O Si O O O O Hf O Hf O O Hf O O Hf Hf Hf O Hf Hf O Hf O O O O O O O O Hf Hf O O O Hf Hf O Hf O O O O O Hf O O Hf Hf O O O Hf O O O O O Hf O O O Hf Hf O O O O Hf Hf Hf O O O O O O O O Ba O Ba In In In O O O O Ba Ba In O", "tags": "111011001010100101001111001110011000111011100111001000000111101000000110222122221111121121111222212122212212221121122211112111211122212211212121111111111111111111", "positions_angstrom": [[0.578, 8.094, 10.501], [10.503, 5.117, 10.828], [9.642, 7.867, 9.699], [8.092, 8.083, 7.571], [0.244, 3.002, 8.858], [0.402, 9.117, 11.731], [3.524, 4.917, 7.596], [3.116, 3.634, 6.652], [1.806, 8.714, 9.621], [4.098, 6.416, 5.104], [7.089, 8.482, 18.504], [0.769, 2.7, 5.675], [0.934, 10.276, 12.846], [2.774, 8.664, 6.074], [2.64, 6.227, 7.237], [7.572, 1.31, 9.55], [5.498, 5.743, 5.736], [0.417, 4.563, 9.35], [1.29, 6.825, 5.148], [4.812, 10.078, 5.668], [4.328, 8.187, 9.718], [4.596, 4.349, 10.491], [0.546, 3.993, 11.875], [3.557, 0.194, 10.528], [6.309, 0.128, 5.862], [5.06, 5.32, 7.243], [5.051, 7.852, 12.193], [4.362, 5.388, 11.692], [3.639, 4.649, 9.2], [6.863, 2.955, 7.306], [2.055, 2.389, 6.631], [5.107, 1.883, 9.016], [2.41, 9.9, 13.315], [10.346, 6.828, 7.49], [1.585, 2.335, 8.189], [8.13, 5.674, 8.584], [0.997, 1.332, 12.237], [7.168, 0.313, 10.8], [5.831, 1.046, 11.466], [6.619, 6.899, 5.68], [10.384, 2.435, 11.766], [10.252, 2.189, 10.142], [3.906, 6.131, 14.136], [3.594, 10.123, 8.103], [2.75, 7.057, 5.843], [6.238, 4.34, 10.13], [6.691, 6.858, 10.397], [6.518, 9.372, 10.364], [6.418, 1.572, 5.103], [9.166, 7.465, 5.248], [8.38, -0.011, 11.745], [3.431, 10.082, 6.497], [10.021, 4.987, 5.738], [7.791, 7.989, 5.963], [2.642, 0.963, 6.133], [6.151, 4.342, 5.129], [6.517, 0.387, 7.447], [5.629, 8.066, 10.673], [0.737, 6.554, 11.096], [3.278, 9.415, 9.513], [4.584, 1.48, 10.505], [9.66, 3.036, 7.658], [7.436, 5.448, 10.066], [9.029, 7.041, 8.41], [10.364, 6.546, 5.878], [6.956, 3.012, 5.672], [6.589, 1.735, 8.333], [8.534, 3.008, 5.276], [9.867, 3.431, 6.084], [8.829, 5.276, 10.976], [5.025, 6.291, 12.939], [7.341, 9.453, 5.41], [6.311, 7.003, 23.669], [8.703, 8.752, 21.661], [3.503, 0.002, 23.616], [5.732, 7.018, 18.454], [5.982, 1.752, 21.858], [10.12, -0.002, 22.147], [6.31, 0.003, 23.669], [3.453, 8.753, 21.659], [0.965, 3.398, 17.5], [5.798, 6.965, 16.402], [5.136, 1.73, 18.079], [3.273, 1.758, 19.23], [9.11, 1.726, 19.477], [7.454, 8.752, 23.246], [7.707, 3.2, 18.956], [5.966, -0.183, 18.505], [4.869, 7.002, 22.142], [1.973, 7.59, 16.544], [3.174, 8.826, 19.618], [9.777, 5.244, 17.721], [4.638, -0.057, 20.03], [5.982, 5.252, 21.857], [3.453, 1.753, 21.66], [1.061, -0.001, 23.672], [3.453, 5.255, 21.66], [7.748, 2.042, 15.072], [8.751, 3.503, 23.621], [8.823, 5.043, 19.494], [2.206, 5.249, 23.247], [6.31, 3.503, 23.67], [0.731, 8.751, 21.859], [10.155, 8.586, 17.77], [7.456, 5.251, 23.247], [2.206, 1.75, 23.247], [0.736, 3.632, 15.579], [7.455, 1.751, 23.247], [1.061, 3.5, 23.675], [3.501, 3.502, 23.615], [6.059, 3.778, 16.394], [6.613, 9.73, 13.806], [8.702, 1.753, 21.662], [5.905, 3.777, 18.353], [10.129, 1.892, 17.789], [3.502, 7.002, 23.618], [10.118, 7.0, 22.147], [4.87, 3.503, 22.143], [4.568, 7.028, 20.076], [2.024, 7.152, 19.472], [6.447, -0.105, 16.54], [3.08, 5.177, 19.511], [0.73, 5.25, 21.86], [9.074, 2.508, 12.622], [10.078, 0.036, 20.075], [9.786, 6.862, 19.88], [0.73, 1.75, 21.862], [6.645, 8.65, 15.581], [2.124, 3.372, 19.554], [2.505, 2.111, 17.342], [1.062, 7.0, 23.672], [2.207, 8.749, 23.246], [10.118, 3.5, 22.148], [10.276, 10.27, 13.977], [8.752, 7.002, 23.622], [8.752, 0.001, 23.62], [4.43, 5.417, 17.974], [0.62, 6.866, 17.997], [4.87, 0.004, 22.144], [3.783, 7.117, 15.939], [5.981, 8.753, 21.856], [7.616, 0.383, 19.282], [8.702, 5.254, 21.662], [4.612, 3.588, 19.934], [10.002, 3.526, 20.058], [2.27, -0.026, 19.058], [6.955, 5.553, 18.949], [4.368, 1.526, 14.413], [2.653, 3.427, 14.1], [6.526, 5.968, 13.294], [1.0, -0.138, 16.61], [8.947, 8.904, 19.441], [5.852, 1.806, 15.814], [8.401, 0.797, 13.691], [4.048, 2.902, 11.079], [1.879, 5.207, 17.837], [8.29, 7.828, 15.108], [4.474, 8.693, 15.07], [8.435, 7.911, 12.729], [8.357, 4.52, 15.288], [4.468, 10.15, 13.62], [4.424, 8.672, 17.999]]}, "run_times": ["melt and quench of 2 cells with the learned potential PET-MAD, 64 runs (162 atoms): 2,210 to 11,181 s each on 4 vCPUs (AMD EPYC, Intel Xeon).", "r²SCAN relaxation, 127 runs (162 atoms): 112 to 1,257 s each on 16 vCPUs (AMD EPYC, Intel Xeon).", "HSE06 single point, 4 runs (162 atoms): 539 to 985 s each on 16 vCPUs (AMD EPYC, Intel Xeon)."]}